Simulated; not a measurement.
{"formula": "Sc3HfRh4", "space_group": "R-3m", "property": "electric field gradients and quadrupole couplings", "method": {"name": "r²SCAN", "program": "dft", "known_error": "In our tests on 74 crystals, 83 quadrupole couplings of various elements lay typically 10% from the measured ones, and within 25% four times in five, though small ones can be far off."}, "notes": ["The gradients are for atoms at rest. Vzz is the tensor's principal value of largest size. A coupling is the size of eQVzz/h, for the isotope's tabulated quadrupole moment Q (Stone, IAEA, INDC(NDS)-0833, 2021). A site's number counts its element's sites in the structure's order.", "Spin–orbit coupling is left out, which can move the gradients at and beside Hf. In our tests it moved some heavy elements' by next to nothing, and Bi's in Bi₂Se₃ by over half."], "caution": "Some of these results are doubtful; see the notes after them.", "values": {"sites": {"Sc1": {"Vzz_1e21_V_per_m2": 0.1, "asymmetry": 0.0, "Vzz_axis": "along c (towards a neighbouring Rh)", "isotope": "45Sc", "quadrupole_coupling_size_MHz": 0.535, "highest_NQR_line_MHz": 0.115}, "Sc2": {"Vzz_1e21_V_per_m2": -0.01}, "Hf": {"Vzz_1e21_V_per_m2": -0.42, "asymmetry": 0.0, "isotope": "177Hf", "quadrupole_coupling_size_MHz": 34.3, "highest_NQR_line_MHz": 7.34}, "Rh1": {"Vzz_1e21_V_per_m2": -0.43, "asymmetry": 0.0}, "Rh2": {"Vzz_1e21_V_per_m2": 0.57, "asymmetry": 0.0}}}, "structure": {"cell": {"a": 4.561, "c": 22.34}, "sites": [["Sc", "3a", 0, 0, 0], ["Sc", "6c", 0, 0, 0.2515], ["Hf", "3b", 0, 0, 0.5], ["Rh", "6c", 0, 0, 0.1267], ["Rh", "6c", 0, 0, 0.3766]], "relaxed_in": "r²SCAN", "starting_structure": "a calculated one from the Alexandria database"}, "ground_state": {"method": "r²SCAN", "program": "dft", "energy_above_hull_meV_per_atom": 3, "magnetic_order": "none"}, "notes_on_the_results": {"notes": ["At Sc1, a coarser mesh of k-points changes the gradient by 17%.", "At Sc2, a coarser mesh of k-points changes the gradient by 149%.", "At Hf, Rh1 and Rh2, a coarser mesh of k-points may change the gradient by up to a quarter, or by 0.04 × 10²¹ V/m² where it is small.", "At Sc2 the asymmetry comes out as 0.00, with Vzz along c (towards a neighbouring Rh), and 45Sc's coupling and highest NQR line as 0.042 and 0.009 MHz. Only Vzz is given as a value, and it shows only that the gradient is near zero, since in a metal so small a one may be mostly the k-mesh's noise."]}, "run_times": {"this_property": ["r²SCAN single point with electric field gradients (8 atoms, 2,916 k-points): 20 s on 16 vCPUs (AMD EPYC).", "r²SCAN single point with electric field gradients (8 atoms, 1,372 k-points): 31 s on 4 vCPUs (AMD EPYC).", "Together these used 7.4 vCPU-minutes."]}}